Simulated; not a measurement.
{"formula": "Mg2Al2S5", "space_group": "P-3m1", "property": "Bader charges", "method": {"name": "r²SCAN+rVV10, with Bader's analysis of the density", "program": "our DFT code", "known_error": "In our tests on over 100 crystals, our DFT code's and VASP's mean charges of an element differed by 0.01 e in the median, and by about 0.3 e at most, in perchlorates, where our DFT code's match a calculation with all the electrons."}, "notes": ["Sites are numbered by element in the order of the structure's list, and are given only where an element's atoms differ by 0.05 e or more.", "A Bader charge is not an oxidation state: in a salt it's usually smaller, and in an alloy it also counts how the atoms share the space.", "Our own script averages the atoms' charges, and gives any maximum of the density on a bond between two like atoms of a non-metal or metalloid to those atoms.", "The remaining notes are on the crystal's structure and ground state.", "The gap in r²SCAN+rVV10 is typically 20 to 30% too narrow, by our tests."], "structure": {"cell": {"a": 3.683, "c": 15.205}, "sites": [["Mg", "2d", "1/3", "2/3", 0.0992], ["Al", "2d", "1/3", "2/3", 0.6692], ["S", "1a", 0, 0, 0], ["S", "2d", "1/3", "2/3", 0.3934], ["S", "2d", "1/3", "2/3", 0.811]], "relaxed_in": "r²SCAN+rVV10", "starting_structure": "a calculated one, made by putting other elements into a structure from the Materials Project or the Crystallography Open Database and relaxing it with the learned potential PET-OMat"}, "values": {"mean_charges_e": {"Mg": 1.71, "Al": 2.33, "S": -1.62}, "charges_of_unlike_sites_e": {"S1": -1.68, "S2": -1.57, "S3": -1.62}, "mean_basin_volumes_Å3": {"Mg": 5.5, "Al": 5.4, "S": 31.4}}, "ground_state": {"method": "r²SCAN+rVV10", "program": "our DFT code", "energy_above_hull_meV_per_atom": 29, "magnetic_order": "none"}, "run_times": {"this_property": ["Our DFT code, r²SCAN+rVV10 single point with Bader charges (9 atoms, 300 k-points): 15 s on 4 vCPUs (AMD EPYC)."]}}